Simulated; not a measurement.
{"formula": "SrFe2In3", "space_group": "Cmcm", "property": "magnetic ground state among collinear orders", "method": {"name": "r²SCAN", "program": "dft", "known_error": "On metals of V to Ni other than oxides and halides in our tests, it told rightly whether a magnet has a net moment or is an antiferromagnet in 82 of 96, made strong magnets' net moments 14% too large on average, and gave moments to 13 of 22 that have no magnetic order. Its competing phases and elements may have used any of our builds. Put on one zero, their energies agreed within 0.13 meV per atom in nine of ten, but about one magnetic run in fifty ended in another state."}, "notes": ["The moments are spins alone, and a site's is that within a sphere whose radius is about 0.4 of its atom's shortest bond.", "r²SCAN puts the magnetic metals Cr, Fe and Co too low in energy beside many of their compounds, so one that has been made can seem unstable, most of all where that element is among its competing phases.", "Plain r²SCAN's moments in the antiferromagnetic metals that we tested were about right where the measured ones are large, but 1 to 2 μB too high where those are about 2 μB or less. Plain r²SCAN also gives moments, small or large, to many metals that have no magnetic order."], "caution": "Some of these results are doubtful; see the notes after them.", "values": {"magnetic_order": "antiferromagnetic", "kind_of_order_is_decided_in_this_method": true, "net_moment_μB_per_formula_unit": 0.0, "site_moments_μB": {"Fe": [2.88, -2.88]}}, "structure": {"cell": {"a": 11.148, "b": 8.974, "c": 5.475}, "sites": [["Sr", "4c", 0, 0.1693, 0.25], ["Fe", "8e", 0.291, 0, 0], ["In", "4c", 0, 0.5588, 0.25], ["In", "8g", 0.1942, 0.776, 0.25]], "relaxed_in": "r²SCAN", "starting_structure": "a guess, made by putting other elements into a known structure and scaling its cell"}, "ground_state": {"method": "r²SCAN", "program": "dft", "energy_above_hull_meV_per_atom": 249}, "notes_on_the_results": {"notes": ["By their coarse meshes of k-points, the list's energies can be several meV off.", "Spins are parallel out to 2.74 Å, and opposed in all of the Fe–Fe pairs at 4.58 Å and in all at 4.66 Å. The spins form alternating (110) layers, 2.9 to 4.1 Å apart.", "This is the lowest state found from 20 collinear starts. The list's distances and energies, per Fe, are from rougher runs with fewer k-points, on the structure relaxed from parallel spins. With the two compared states relaxed and with the full k-points, this state lies 92 meV per Fe below parallel spins. The list leaves out further states, from +17.0 up."]}}